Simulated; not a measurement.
{"formula": "La2SiO4(CN2)", "space_group": "P-1", "property": "relaxed structure and formation energy", "method": {"name": "r²SCAN", "program": "dft", "known_error": "On oxides and halides in our tests, it missed measured formation enthalpies by 0.07 eV per atom and volumes by 1% on average. Its competing phases and elements may have used any of our builds. Put on one zero, their energies agreed within 0.13 meV per atom in nine of ten, but about one magnetic run in fifty ended in another state."}, "notes": ["A learned potential took the relaxation's first steps, and DFT finished it. No distortion of lower symmetry was looked for, except any that an order of spins or orbitals brings, so the crystal may be unstable against one.", "The hull is built from a list of measured and predicted phases of these elements, in the same method. Most of those were relaxed by a learned potential and then loosely by DFT, which in a few left the potential's cell as it was.", "A label such as La1 counts that element's sites, in the structure's order.", "The gap in r²SCAN is typically 20 to 30% too narrow, by our tests."], "values": {"formation_energy_eV_per_atom": -2.603, "energy_above_hull_meV_per_atom": 0, "cohesive_energy_eV_per_atom": 6.71, "band_gap_eV": 4.12, "gap_is_direct": true, "least_direct_gap_eV": 4.12, "density_g_per_cm3": 4.83, "volume_Å3_per_atom": 14.08, "magnetic_order": "none", "dimensions_of_bonding": 3, "is_polar": false, "nearest_neighbours_Å": {"C–N": 1.22, "Si–O": 1.6, "La–O": 2.33}, "neighbours": {"La1": "5 O at 2.48 to 2.68 Å and 3 N (1 at 2.57 and 2 at 2.73 Å) [1 more N at 3.50 Å]", "La2": "6 O at 2.33 to 2.80 Å and 2 N at 2.55 and 2.62 Å", "Si": "4 O (1 at 1.60, 2 at 1.64 and 1 at 1.65 Å) [SiO₄ tetrahedron, angles 103 to 120°]", "C": "2 N at 1.22 and 1.23 Å (177° apart)", "O1, O2 and O3": "1 Si at 1.64 to 1.65 Å and 3 La at 2.45 to 2.80 Å", "O4": "1 Si at 1.60 Å and 2 La at 2.33 and 2.64 Å", "N1": "1 C at 1.22 Å and 2 La at 2.55 and 2.57 Å", "N2": "1 C at 1.23 Å and 3 La (1 at 2.62 and 2 at 2.73 Å)"}, "shortest_distances_of_other_pairs_Å": {"La–Si": 3.22, "La–La": 3.98}, "lowest_mixture_of_other_formulas": [{"formula": "La2Si2O7", "space_group": "P-1", "share_of_atoms": 0.55, "formation_energy_eV_per_atom": -3.49, "structure_is_from": "the Materials Project"}, {"formula": "La2O(CN2)2", "space_group": "C2/c", "share_of_atoms": 0.45, "formation_energy_eV_per_atom": -1.471, "structure_is_from": "the Materials Project"}], "energy_above_that_mixture_meV_per_atom": -22}, "structure": {"cell": {"a": 6.55, "b": 6.817, "c": 6.833, "alpha": 86.99, "beta": 73.47, "gamma": 74.4}, "sites": [["La", "2i", 0.0471, 0.1785, 0.2148], ["La", "2i", 0.4376, 0.2658, 0.6721], ["Si", "2i", 0.4545, 0.7999, 0.8133], ["C", "2i", 0.0618, 0.6799, 0.3047], ["O", "2i", 0.2251, 0.9816, 0.8882], ["O", "2i", 0.3687, 0.1101, 0.3669], ["O", "2i", 0.3856, 0.6348, 0.697], ["O", "2i", 0.4158, 0.2734, 0.0182], ["N", "2i", 0.0228, 0.4325, 0.7601], ["N", "2i", 0.1382, 0.7988, 0.373]], "relaxed_in": "r²SCAN", "before_relaxation": {"source": "a calculated one from the Open Quantum Materials Database", "space_group": "P-1", "cell": {"a": 6.501, "b": 6.746, "c": 6.781, "alpha": 85.43, "beta": 72.73, "gamma": 73.92}, "sites": [["La", "2i", 0.0435, 0.181, 0.2133], ["La", "2i", 0.4361, 0.2629, 0.6698], ["Si", "2i", 0.4582, 0.7954, 0.8145], ["C", "2i", 0.0644, 0.68, 0.3036], ["O", "2i", 0.2258, 0.9817, 0.8882], ["O", "2i", 0.3609, 0.1126, 0.3718], ["O", "2i", 0.3861, 0.6314, 0.699], ["O", "2i", 0.4094, 0.2799, 0.0155], ["N", "2i", 0.0199, 0.4308, 0.7652], ["N", "2i", 0.1407, 0.7979, 0.375]]}}, "notes_on_the_results": {"notes": ["Through its 5 O and 3 N, La1 shares edges with 6 La and 2 Si, and corners with 2 La and 1 Si. Through its 6 O and 2 N, La2 shares edges with 6 La and 2 Si, and corners with 2 La and 2 Si. Through its 4 O, Si shares edges with 4 La, and corners with 3 La. That count leaves out C.", "The formation energy is relative to double hcp La, diamond Si, graphite, O₂ molecules and N₂ molecules.", "Another structure of this formula, one from the Materials Project in space group P2_1/c, lies 4 meV per atom below the crystal, which counts as a tie, and its volume is about 4% smaller.", "No moments survive from a start with parallel spins.", "The band gap is direct, at the zone-boundary point k = (0.5, 0.5, 0.5). The conduction bands are as low at a point near k = (0.33, 0.4, 0.53), to within 0.01 eV. Here k is in the reciprocal axes of the conventional cell."]}, "run_times": {"relaxation_and_ground_state": ["The learned potential PET-MAD, first guess at the structure, which DFT may not use (20 atoms): 23 s on 4 vCPUs (AMD EPYC).", "r²SCAN single point, 2 runs (20 atoms): 11 s (36 k-points, spin-polarised) and 15 s (150 k-points) on 16 vCPUs (AMD EPYC).", "r²SCAN relaxation (20 atoms, 36 k-points, 7 steps): 13 s on 16 vCPUs (AMD EPYC).", "r²SCAN single point with band energies, 2 runs (20 atoms, 36 k-points): 11 s (bands at 30 k-points) and 15 s (bands at 150 k-points) on 16 vCPUs (AMD EPYC).", "Together these used 19 vCPU-minutes."]}}